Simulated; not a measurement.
{"formula": "MgSbS2Cl", "space_group": "C2/m", "property": "relaxed structure and formation energy", "method": {"name": "r²SCAN+rVV10", "program": "dft", "known_error": "On layered crystals in our tests, it missed measured formation enthalpies by 0.08 eV per atom and volumes by 1.9% on average. Its competing phases and elements may have used any of our builds. Put on one zero, their energies agreed within 0.13 meV per atom in nine of ten, but about one magnetic run in fifty ended in another state."}, "notes": ["A learned potential took the relaxation's first steps, and DFT finished it. No distortion of lower symmetry was looked for, except any that an order of spins or orbitals brings, so the crystal may be unstable against one.", "The values with spin–orbit coupling rest on a further run, with no atom moved. All the others leave it out.", "The hull is built from a list of measured and predicted phases of these elements, in the same method. Most of those were relaxed by a learned potential and then loosely by DFT, which in a few left the potential's cell as it was.", "A label such as Mg1 counts that element's sites, in the structure's order.", "The gap in r²SCAN+rVV10 is typically 20 to 30% too narrow, by our tests."], "values": {"formation_energy_eV_per_atom": -1.175, "energy_above_hull_meV_per_atom": 7, "cohesive_energy_eV_per_atom": 3.59, "band_gap_eV": 2.3, "gap_is_direct": false, "least_direct_gap_eV": 2.37, "density_g_per_cm3": 3.66, "volume_Å3_per_atom": 22.28, "magnetic_order": "none", "formation_energy_with_spin_orbit_eV_per_atom": -1.17, "band_gap_with_spin_orbit_eV": 2.24, "least_direct_gap_with_spin_orbit_eV": 2.31, "dimensions_of_bonding": 2, "is_polar": false, "nearest_neighbours_Å": {"Sb–S": 2.49, "Mg–Cl": 2.52, "Mg–S": 2.52}, "neighbours": {"Mg1": "6 S (2 at 2.52 and 4 at 2.60 Å) [MgS₆ octahedron, angles 85 to 95°]", "Mg2": "4 Cl at 2.52 Å and 2 S at 2.59 Å [MgCl₄S₂ octahedron, angles 83 to 97°]", "Sb": "5 S (1 at 2.49, 2 at 2.58 and 2 at 2.99 Å)", "S1": "2 Mg at 2.52 and 2.59 Å and 2 Sb at 2.58 Å", "S2": "3 Sb (1 at 2.49 and 2 at 2.99 Å) and 2 Mg at 2.60 Å", "Cl": "2 Mg at 2.52 Å (97° apart)"}, "shortest_distances_of_other_pairs_Å": {"Mg–Sb": 3.73, "Mg–Mg": 3.77, "Sb–Sb": 3.77}, "lowest_mixture_of_other_formulas": [{"formula": "Sb2S3", "space_group": "Pnma", "share_of_atoms": 0.5, "formation_energy_eV_per_atom": -0.319, "structure_is_from": "the Materials Project"}, {"formula": "MgCl2", "space_group": "R-3m", "share_of_atoms": 0.3, "formation_energy_eV_per_atom": -2.229, "structure_is_from": "the Materials Project"}, {"formula": "MgS", "space_group": "Fm-3m", "share_of_atoms": 0.2, "formation_energy_eV_per_atom": -1.699, "structure_is_from": "the Materials Project"}], "energy_above_that_mixture_meV_per_atom": -7}, "structure": {"cell": {"a": 12.424, "b": 3.771, "c": 9.511, "beta": 89.71}, "sites": [["Mg", "2a", 0, 0, 0], ["Mg", "2c", 0, 0, 0.5], ["Sb", "4i", 0.2878, 0, 0.1959], ["S", "4i", 0.0756, 0, 0.7536], ["S", "4i", 0.3607, 0, 0.952], ["Cl", "4i", 0.3746, 0, 0.565]], "relaxed_in": "r²SCAN+rVV10", "before_relaxation": {"source": "a calculated one, made by putting other elements into a structure from the Materials Project or the Crystallography Open Database and relaxing it with the learned potential PET-OMat", "space_group": "C2/m", "cell": {"a": 12.692, "b": 3.807, "c": 9.689, "beta": 90.59}, "sites": [["Mg", "2a", 0, 0, 0], ["Mg", "2c", 0, 0, 0.5], ["Sb", "4i", 0.2898, 0, 0.1917], ["S", "4i", 0.0755, 0, 0.7569], ["S", "4i", 0.3603, 0, 0.9517], ["Cl", "4i", 0.3782, 0, 0.5637]]}}, "notes_on_the_results": {"notes": ["Through its 6 S, Mg1 shares edges with 2 Mg and 6 Sb, and corners with 2 Mg (Mg–S–Mg 137°) and 4 Sb. Through its 2 S and 4 Cl, Mg2 shares edges with 2 Mg, and corners with 2 Mg (Mg–S–Mg 137°) and 4 Sb. Through its 5 S, Sb shares edges with 3 Mg and 4 Sb, and corners with 4 Mg.", "The strongest bonds, judged by their lengths, form layers, and the shortest contact between those is Sb–S at 2.99 Å. The longer bonds between the layers would make it count as three-dimensional if all were about 0.1 Å shorter, so calling it layered says little about how firmly the layers hold.", "The formation energy is relative to hcp Mg, rhombohedral Sb, orthorhombic S₈ and Cl₂ molecules.", "The crystal lies 7 meV per atom above another structure of this formula, one built by analogy with a form of CdSbS₂Cl, in space group Pnma. That structure has a formation energy of −1.182 eV per atom and 22.0 Å³ per atom, and is listed with 20 atoms in its primitive cell. On its own mesh of k-points, that structure's gap is 2.4 eV in r²SCAN+rVV10.", "No moments survive from a start with parallel spins.", "The band gap is indirect, from the zone-boundary point k = (0, 0, 0.5) to the zone-boundary point k = (1, 0, 0). The least direct gap lies at the zone-boundary point k = (0, 0, 0.5). Here k is in the reciprocal axes of the conventional cell."]}, "run_times": {"relaxation_and_ground_state": ["r²SCAN+rVV10 single point (10 atoms, 40 k-points, spin-polarised): 3 s on one H100 GPU.", "r²SCAN+rVV10 single point (10 atoms, 24 k-points): 7 s on 4 vCPUs (Intel Xeon Platinum 8124M).", "r²SCAN+rVV10 relaxation (10 atoms, 40 k-points, 9 steps): 16 s on 16 vCPUs (Intel Xeon).", "r²SCAN+rVV10 relaxation (10 atoms, 160 k-points, 2 steps): 19 s on 4 vCPUs (AMD EPYC).", "r²SCAN+rVV10 single point with band energies, 2 runs (10 atoms, 40 k-points): 12 s (bands at 23 k-points) and 23 s (bands at 105 k-points) on 4 vCPUs (Intel Xeon Platinum 8488C).", "r²SCAN+rVV10+SOC single point with band energies (10 atoms, 24 k-points, bands at 12 k-points): 14 s on 4 vCPUs (Intel Xeon 6975P-C).", "Together these used 9.3 vCPU-minutes and 3 s of an H100."]}}